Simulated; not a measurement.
{"formula": "RbCuO", "space_group": "I4/mmm", "property": "large polarons", "method": {"name": "r²SCAN, by Fröhlich's model and Feynman's solution of it, from the band masses, the Born charges and the vibrations at Γ", "program": "dft", "known_error": "In our tests on six simple semiconductors and halides, the electrons' coupling lay within 20% of the value that follows from measurements in five (listed by Devreese, arXiv:cond-mat/0004497) and was half of it in CuCl (whose measured phonon we took from memory), and holes, edges of d or f bands and compounds of Pb, Bi or Po weren't tested."}, "notes": ["Masses are in electron masses, at the polar phonons' energy from each band edge, and α is the Fröhlich coupling. The model leaves out short-range forces, which can trap a carrier whatever its α.", "Here k is in the reciprocal vectors of the cell that is given.", "The remaining notes are on the crystal's structure and ground state.", "r²SCAN puts Cu's and Ag's filled d levels too high, so such a compound's gap is typically 0.8 to 1.5 eV too narrow, and can close."], "caution": "Some of these results are doubtful; see the notes after them.", "structure": {"cell": {"a": 9.477, "c": 5.822}, "sites": [["Rb", "8i", 0.3047, 0, 0], ["Cu", "8h", 0.3645, 0.3645, 0], ["O", "8j", 0.2286, 0.5, 0]], "relaxed_in": "r²SCAN", "starting_structure": "a calculated one from the Materials Project"}, "values": {"electron_frohlich_coupling": 2.47, "electron_polaron_binding_meV": 56, "electron_polaron_mass_m_e": 0.9, "hole_frohlich_coupling": 10.9, "hole_polaron_binding_meV": null, "hole_polaron_mass_m_e": null, "mean_longitudinal_polar_phonon_meV": 22}, "ground_state": {"method": "r²SCAN", "program": "dft", "energy_above_hull_meV_per_atom": 0, "magnetic_order": "none"}, "notes_on_the_results": {"notes": ["ε∞ is 3.59 and ε₀ is 6.49, and 1/ε∞ − 1/ε₀, as a mean over directions, is 0.125. The longitudinal polar modes that screen most lie between 16 and 78 meV. One mean stands for them only roughly.", "Electrons, at Γ: the conductivity mass is 0.51, and α uses ⟨√m⟩² = 0.57. Summed over the polar modes, α is 2.47, and with a mean phonon of 22 meV the length √(ħ/2mω) is 17.4 Å. The polaron is bound by 56.3 meV, and its mass is 0.90. With the band's anisotropy, the coupling is taken to add to the polaron's mass as α = 2.78 would in a round band. By direction and band, the masses run from about 0.37 to 1.8 or more, so one mass stands for them only roughly.", "Holes, at the zone-boundary point k = (1, 0, 0): the conductivity mass is 6.0, and α uses ⟨√m⟩² = 12. Summed over the polar modes, α is 10.95, and with a mean phonon of 22 meV the length √(ħ/2mω) is 3.8 Å. The polaron is bound by 347 meV, and its mass is 13000. With the band's anisotropy, the coupling is taken to add to the polaron's mass as α = 18.94 would in a round band. By direction and band, the masses run from about 2.1 to 100 or more, so one mass stands for them only roughly. The polaron's binding and mass count as no value, since so strongly coupled a carrier may well trap itself and hop, which a large polaron's model doesn't describe. At Γ the valence bands are within 0.04 eV of this edge, which a parabola with that conductivity mass wouldn't be, so the holes' values are rough.", "With so narrow a calculated gap, ε∞ and a light band's mass can be far off, and the polarons' values with them.", "The remaining notes are on the crystal's structure and ground state.", "The crystal's relaxation began in space group I-4m2 with 12 atoms in the primitive cell, and ended within 0.03 Å of the higher symmetry of space group I4/mmm."]}, "run_times": {"this_property": ["r²SCAN DFPT Γ-point phonons, permittivity and Born charges with their ground state (12 atoms, 81 k-points, further k-points of its own for the field's response): 62 s on 16 vCPUs (Intel Xeon).", "r²SCAN single point with band energies, 3 runs (12 atoms, 32 k-points): from 13 s (bands at 7 k-points) to 38 s (bands at 49 k-points) on 4 vCPUs (Intel Xeon), summing to 88 s.", "Together these used 22 vCPU-minutes."]}}